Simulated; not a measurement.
{"formula": "Au3TaTe4", "space_group": "P-43m", "property": "second-order optical susceptibility", "method": {"name": "r²SCAN perturbation theory to third order, for the electrons at low frequency with the ions held, on the structure from r²SCAN+rVV10", "program": "The DFT code, with our own scripts for the figures over directions", "known_error": "In our tests on CdTe, ZnGeP₂, GaAs and ZnO, whose gaps in r²SCAN are under 1.5 eV, the largest entries were 1.2, 1.2, 1.35 and 3.2 times those measured with infrared light (ZnO's by Zu et al., arXiv:2304.14532), and a smaller entry was far rougher."}, "notes": ["The response has local fields but no excitons, and keeps r²SCAN's own gap, which is about 1.4 eV on its k-mesh, though a mesh can miss the band edges.", "d is half of χ⁽²⁾, in Voigt's notation with x, y and z along a, b and c. Symmetry, and Kleinman's at low frequency, gives the entries that aren't listed, and all change sign in the inverted crystal.", "A powder's d is Kurtz and Perry's root mean square over orientations, which ignores phase matching. The largest d is a size, without its sign.", "A direction in square brackets is a lattice vector's.", "The values leave out spin–orbit coupling.", "The remaining notes are on the crystal's structure and ground state.", "The gap in r²SCAN+rVV10 is typically 20 to 30% too narrow, by our tests."], "structure": {"cell": {"a": 6.212}, "sites": [["Au", "3c", 0, 0.5, 0.5], ["Ta", "1b", 0.5, 0.5, 0.5], ["Te", "4e", 0.2468, 0.2468, 0.2468]], "relaxed_in": "r²SCAN+rVV10", "starting_structure": "a calculated one from the Alexandria database"}, "values": {"powder_d_pm_per_V": 17.6, "largest_d_with_pump_and_harmonic_polarised_alike_pm_per_V": 24.0, "light_polarised_for_that_d": "along [111]", "d_pm_per_V": {"d14": 20.8}, "refractive_index": 3.104, "miller_ratio_pm_per_V": 0.027}, "ground_state": {"method": "r²SCAN+rVV10", "program": "dft", "energy_above_hull_meV_per_atom": 8, "magnetic_order": "none"}, "notes_on_the_results": {"notes": ["Miller's ratio is the powder's d over the cube of the mean linear susceptibility. The run bounds its own numerical error at 0.26 pm/V in an entry of d."]}, "run_times": {"this_property": ["r²SCAN DFPT Raman tensors and χ⁽²⁾ with their ground state (8 atoms, 4×4×4 k-mesh, 7×7×7 k-mesh for the density and further k-points of its own for the field's response): 2.1 min on 16 vCPUs (Intel Xeon)."]}}